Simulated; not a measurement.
{"formula": "C4H7N3O4S", "space_group": "P2_1/c", "property": "band gap", "method": {"name": "HSE06, without phonons or spin–orbit coupling, but for the values that name the coupling", "program": "dft", "known_error": "In our tests on crystals of molecules or rare-gas atoms, HSE06's gap was 2 to 4.6 eV narrower than our G₀W₀'s and 3.8 narrower than one measured band gap, though 0.3 above one edge of absorption."}, "notes": ["HSE06's band edges were sought on its k-mesh, at points where the ground state's bands lie at or near their edges, and where its own levels pointed to a narrower gap. So a place that symmetry doesn't fix is usually taken from those bands, and is only rough.", "Coordinates of k are in the reciprocal axes of the conventional cell."], "structure": {"cell": {"a": 7.963, "b": 5.025, "c": 18.677, "beta": 112.5}, "sites": [["C", "4e", 0.0409, 0.2124, 0.4226], ["C", "4e", 0.2013, 0.6648, 0.9081], ["C", "4e", 0.2749, 0.0474, 0.5286], ["C", "4e", 0.3084, 0.6579, 0.9854], ["H", "4e", 0.0073, 0.5085, 0.1809], ["H", "4e", 0.1168, 0.479, 0.5729], ["H", "4e", 0.1732, 0.6205, 0.6657], ["H", "4e", 0.212, 0.6898, 0.3674], ["H", "4e", 0.3557, 0.0668, 0.59], ["H", "4e", 0.4131, 0.8033, 0.0126], ["H", "4e", 0.4476, -0.0333, 0.2803], ["O", "4e", 0.1332, 0.104, 0.7731], ["O", "4e", 0.3218, 0.0205, 0.2767], ["O", "4e", 0.3508, 0.0681, 0.7124], ["O", "4e", 0.4575, 0.0829, 0.8536], ["N", "4e", 0.0711, 0.0198, 0.378], ["N", "4e", 0.0907, 0.6128, 0.6088], ["N", "4e", 0.1448, 0.2274, 0.4989], ["S", "4e", 0.3185, 0.1639, 0.7806]], "relaxed_in": "r²SCAN+rVV10", "starting_structure": "a measured one from the Crystallography Open Database"}, "values": {"band_gap_eV": 4.05, "gap_type": "indirect", "valence_top_at": "near k = (0, 0.14, 0)", "conduction_bottom_at": "zone-boundary point k = (0.5, 0.5, 0)", "least_direct_gap_eV": 4.18, "least_direct_gap_at": "near k = (0.11, 0.33, −0.28)", "band_gap_with_spin_orbit_eV": 4.05}, "ground_state": {"method": "r²SCAN+rVV10", "program": "dft", "energy_above_hull_meV_per_atom": 146, "band_gap_eV": 3.19, "magnetic_order": "none"}, "notes_on_the_results": {"notes": ["Spin–orbit coupling doesn't change the gap in r²SCAN on this structure, and so is taken not to change HSE06's.", "The remaining notes are on the crystal's structure and ground state.", "Its volume ends 7% smaller than in the measured structure from which it began. The calculation leaves out thermal and zero-point expansion."]}, "run_times": {"this_property": ["HSE06 single point with band energies (76 atoms, 8 k-points, bands at 6 k-points): 37 s on 16 vCPUs (AMD EPYC).", "r²SCAN single point, 2 runs (76 atoms): 5 s (18 k-points) and 26 s (70 k-points) on 16 vCPUs.", "r²SCAN single point with band energies, 2 runs (76 atoms, 18 k-points): 14 s (bands at 42 k-points) and 18 s (bands at 48 k-points) on 16 vCPUs (AMD EPYC).", "r²SCAN+SOC single point with band energies (76 atoms, 18 k-points, with a search for the band edges over many further k-points): 45 s on 16 vCPUs (Intel Xeon).", "Together these used 39 vCPU-minutes.", "Of these, the runs added for a study of the band edges with spin–orbit coupling (methods run: r²SCAN, r²SCAN+SOC) used 29 vCPU-minutes.", "A calculation may also rest on runs that weren't added for it."]}}